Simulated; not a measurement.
{"formula": "Ni5AlSb", "space_group": "P4/mmm", "property": "relaxed structure and formation energy", "method": {"name": "r²SCAN", "program": "dft", "known_error": "On alloys and other crystals with few anions or none in our tests, it missed measured formation enthalpies by 0.05 eV per atom and volumes by 1.5% on average. Its competing phases and elements may have used any of our builds. Put on one zero, their energies agreed within 0.13 meV per atom in nine of ten, but about one magnetic run in fifty ended in another state."}, "notes": ["A learned potential took the relaxation's first steps, and DFT finished it. No distortion of lower symmetry was looked for, except any that an order of spins or orbitals brings, so the crystal may be unstable against one.", "The values with spin–orbit coupling rest on a further run, with no atom moved. All the others leave it out.", "The hull is built from a list of measured and predicted phases of these elements, in the same method. Most of those were relaxed by a learned potential and then loosely by DFT, which in a few left the potential's cell as it was.", "In our tests the cohesive energies of 22 transition metals missed by 0.4 eV per atom on average, and a compound carries its elements' errors in proportion.", "The states at the Fermi level are averaged over about 0.1 eV.", "A label such as Ni1 counts that element's sites, in the structure's order.", "The formation energy is relative to ferromagnetic fcc Ni, fcc Al and rhombohedral Sb.", "Our list of phases has no other structure of this formula, so none was compared."], "structure": {"cell": {"a": 3.605, "c": 6.935}, "sites": [["Ni", "1a", 0, 0, 0], ["Ni", "4i", 0, 0.5, 0.2431], ["Al", "1c", 0.5, 0.5, 0], ["Sb", "1b", 0, 0, 0.5]], "relaxed_in": "r²SCAN", "before_relaxation": {"source": "a calculated one from the Open Quantum Materials Database", "space_group": "P4/mmm", "cell": {"a": 3.656, "c": 6.869}, "sites": [["Ni", "1a", 0, 0, 0], ["Ni", "4i", 0, 0.5, 0.2438], ["Al", "1c", 0.5, 0.5, 0], ["Sb", "1b", 0, 0, 0.5]]}}, "values": {"formation_energy_eV_per_atom": -0.266, "energy_above_hull_meV_per_atom": 49, "cohesive_energy_eV_per_atom": 4.47, "band_gap_eV": 0.0, "states_at_fermi_level_per_eV_per_atom": 0.33, "unenhanced_sommerfeld_coefficient_mJ_per_K2_per_mol_of_atoms": 0.78, "density_g_per_cm3": 8.15, "volume_Å3_per_atom": 12.87, "magnetic_order": "none", "formation_energy_with_spin_orbit_eV_per_atom": -0.264, "band_gap_with_spin_orbit_eV": 0.0, "states_at_fermi_level_with_spin_orbit_per_eV_per_atom": 0.34, "dimensions_of_bonding": 3, "is_polar": false, "nearest_neighbours_Å": {"Ni–Al": 2.47, "Ni–Ni": 2.47, "Ni–Sb": 2.53}, "neighbours": {"Ni1": "8 Ni at 2.47 Å and 4 Al at 2.55 Å [cuboctahedron]", "Ni2": "6 Ni (2 at 2.47 and 4 at 2.55 Å), 2 Al at 2.47 Å and 2 Sb at 2.53 Å", "Al": "12 Ni (8 at 2.47 and 4 at 2.55 Å) [cuboctahedron]", "Sb": "8 Ni at 2.53 Å [distorted cube]"}, "shortest_distances_of_other_pairs_Å": {"Al–Al": 3.6, "Sb–Sb": 3.6}, "lowest_mixture_of_other_formulas": [{"formula": "Ni3Al", "space_group": "Pm-3m", "share_of_atoms": 0.571, "formation_energy_eV_per_atom": -0.424, "structure_is_from": "the Materials Project"}, {"formula": "NiSb", "space_group": "P6_3/mmc", "share_of_atoms": 0.286, "formation_energy_eV_per_atom": -0.255, "structure_is_from": "the Materials Project"}, {"formula": "Ni", "share_of_atoms": 0.143}], "energy_above_that_mixture_meV_per_atom": 49}, "notes_on_the_results": {"notes": ["No lower state came from starting with parallel or opposed spins."]}, "run_times": {"relaxation_and_ground_state": ["The learned potential PET-OMat, first guess at the structure, which DFT may not use (7 atoms): 12 s on 4 vCPUs (AMD EPYC).", "r²SCAN single point, 12 runs: from 7 s (7 atoms, 400 k-points, light settings) to 19 s (14 atoms, 192 k-points, spin-polarised, light settings) on 4 vCPUs (AMD EPYC), summing to 2.5 min.", "r²SCAN single point (14 atoms, 250 k-points, spin-polarised, light settings): 10 s on 16 vCPUs (AMD EPYC).", "r²SCAN relaxation (7 atoms, 432 k-points, 6 steps): 21 s on 4 vCPUs (AMD EPYC).", "r²SCAN single point with band energies (7 atoms, 486 k-points, bands at 234 k-points): 17 s on 4 vCPUs (AMD EPYC).", "r²SCAN single point with density of states (7 atoms, 216 k-points, 1,728-point k-mesh for the density of states): 11 s on 4 vCPUs (AMD EPYC).", "r²SCAN+SOC single point with density of states (7 atoms, 216 k-points, 1,728-point k-mesh for the density of states): 14 s on 16 vCPUs (AMD EPYC).", "Together these used 20 vCPU-minutes."]}}